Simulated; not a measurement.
{"formula": "ThOSe", "space_group": "P4/nmm", "property": "relaxed structure and ground state", "method": {"name": "vdW-DF3-opt2", "program": "VASP 6.6.1", "in_general": "The crystal is relaxed with density functional theory in VASP, a plane-wave PAW code, using vdW-DF3-opt2, a nonlocal van der Waals functional, with spin. DFT starts from a learned potential's guess (PET-MAD or PET-OMat) where that lies near the starting structure, and from the starting structure too where the guess goes far. A few collinear magnetic orders are tried wherever a moment survives, and the relaxation keeps the starting symmetry unless such an order lowers it. All this is at 0 K, for perfectly ordered crystals, without zero-point energy, spin–orbit coupling or a Hubbard U. VASP gives the energies, forces and stresses, and our own optimiser moves the atoms and the cell, with the stress corrected for the finite cutoff."}, "notes": ["Thorium has no stable isotope, so this crystal is radioactive."], "structure": {"origin_choice": 2, "cell": {"a": 4.023, "c": 7.042}, "sites": [["Th", "2c", 0.25, 0.25, 0.1882], ["O", "2a", 0.75, 0.25, 0], ["Se", "2c", 0.25, 0.25, 0.6363]], "relaxed_in": "vdW-DF3-opt2", "starting_structure": "a measured one from the Crystallography Open Database", "before_relaxation": {"space_group": "P4/nmm", "origin_choice": 2, "cell": {"a": 4.018, "c": 7.02}, "sites": [["Th", "2c", 0.25, 0.25, 0.1896], ["O", "2a", 0.75, 0.25, 0], ["Se", "2c", 0.25, 0.25, 0.6367]]}}, "values": {"volume_Å3_per_atom": 18.99, "density_g_per_cm3": 9.53, "formation_energy_eV_per_atom": -3.078, "band_gap_eV": 0.74, "least_direct_gap_eV": 0.74, "magnetic_order": "none"}, "measured": ["Measured at 100 K: a = 4.018 Å and c = 7.020 Å (Koscielski et al., Inorganic Chemistry, 2012; COD 4329800). The relaxed volume is 0.6% larger. In the measured cell, the relaxed fractional coordinates put every atom within 0.01 Å of its measured place."], "notes_on_the_results": {"notes": ["Relaxed ThOSe: space group P4/nmm, 6 atoms in the primitive cell, 18.99 Å³ per atom, 9.53 g/cm³", "Neighbours: Th has 4 O at 2.41 Å and 5 Se (4 at 3.10 and 1 at 3.16 Å) [1 more Se at 3.89 Å]. O has 4 Th at 2.41 Å. Se has 5 Th (4 at 3.10 and 1 at 3.16 Å). The shortest Th–Th distance is 3.89 Å.", "Formation energy: −3.078 eV per atom, from fcc Th (space group Fm-3m), O₂ molecules and trigonal Se (space group P3_121).", "Magnetism: no moments survive from a start with parallel spins.", "Band gap (vdW-DF3-opt2): 0.74 eV, direct, at Γ."]}, "run_times": {"this_calculation": ["VASP, vdW-DF3-opt2 single point, 3 runs (6 atoms): from 55 s (192 k-points) to 74 s (75 k-points, spin-polarised, light settings) on 16 vCPUs, summing to 3.3 min.", "The learned potential PET-OMat, finite-difference Hessian to precondition DFT's relaxation (6 atoms): 11 s on 4 vCPUs (AMD EPYC).", "VASP, vdW-DF3-opt2 relaxation (6 atoms, 96 k-points, 4 steps): 2.5 min on 16 vCPUs (AMD EPYC).", "VASP, vdW-DF3-opt2 single point with band energies (6 atoms, 192 k-points, bands at 126 k-points): 71 s on 16 vCPUs (Intel Xeon).", "Together these used 1.9 vCPU-hours."]}}